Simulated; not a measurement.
{"formula": "CaRh2O4", "space_group": "Fd-3m", "property": "elastic stiffness", "method": {"name": "r²SCAN, from the stresses under strains of about 1% with the atoms relaxed, at 0 K", "program": "dft", "known_error": "In our tests of r²SCAN on semiconductors and insulators without moments, the bulk modulus was typically 6% from the measured one (167 crystals), and the shear modulus 4%, mostly too high (57)."}, "notes": ["The constants are the independent ones, in Voigt's notation.", "The first three moduli are a polycrystal's, as Hill's means of Reuss's and Voigt's bounds, and they give the sound speeds and the Debye temperature. The hydrostatic bulk modulus is a single crystal's, in the limit of zero pressure. The minimum conductivity is Cahill's estimate of what vibrations alone would carry in the same solid fully disordered, at high temperature, and isn't the crystal's.", "An elastically stable crystal can still have unstable vibrations.", "The remaining notes are on the crystal's structure and ground state.", "In our tests on compounds of Rh, Ir, Pd, Pt or Au with oxygen or a halogen, the gap in r²SCAN was typically 30 to 50% narrower than HSE06's, which may itself be too wide."], "caution": "Some of these results are doubtful; see the notes after them.", "values": {"bulk_modulus_GPa": 175, "shear_modulus_GPa": 29.9, "young_modulus_GPa": 84.9, "poisson_ratio": 0.42, "elastically_stable": true, "elastic_constants_GPa": {"C11": 187, "C12": 169, "C44": 62.9}, "density_g_per_cm3": 5.9, "hydrostatic_bulk_modulus_GPa": 175, "bulk_modulus_bounds_GPa": [175, 175], "shear_modulus_bounds_GPa": [18.5, 41.3], "universal_anisotropy_index": 6.2, "bulk_over_shear_modulus": 5.84, "young_moduli_along_x_y_z_GPa": [26.5, 26.5, 26.5], "linear_compressibilities_along_x_y_z_per_TPa": [1.91, 1.91, 1.91], "longitudinal_sound_speed_km_per_s": 6.03, "transverse_sound_speed_km_per_s": 2.25, "mean_sound_speed_km_per_s": 2.56, "debye_temperature_K": 328, "minimum_lattice_thermal_conductivity_W_per_m_K": 1.1}, "structure": {"origin_choice": 2, "cell": {"a": 8.869}, "sites": [["Ca", "8a", 0.125, 0.125, 0.125], ["Rh", "16d", 0.5, 0.5, 0.5], ["O", "32e", 0.2691, 0.2691, 0.2691]], "relaxed_in": "r²SCAN", "starting_structure": "a calculated one from the Open Quantum Materials Database"}, "ground_state": {"method": "r²SCAN", "program": "dft", "energy_above_hull_meV_per_atom": 67, "magnetic_order": "none"}, "notes_on_the_results": {"notes": ["The crystal is so anisotropic that its polycrystal's shear modulus, and what follows from that, is only a rough guide.", "The remaining notes are on the crystal's structure and ground state.", "The crystal lies 67 meV per atom above another structure of this formula, a measured one (COD 4000544) in space group Pnma."]}, "run_times": {"this_property": ["r²SCAN relaxation in a fixed cell for the elastic constants, 2 runs (14 atoms, 5×5×5 k-mesh, 3 steps): 5 to 6 s each on 16 vCPUs (AMD EPYC).", "r²SCAN relaxation in a fixed cell for the elastic constants (14 atoms, 5×5×5 k-mesh, 1 step): 8 s on 4 vCPUs (Intel Xeon).", "Together these used 3.5 vCPU-minutes."]}}